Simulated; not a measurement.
{"formula": "Sr3SiP4", "space_group": "Pnma", "property": "lattice thermal conductivity", "of": {"temperature_K": 300}, "method": {"name": "the phonons' Boltzmann equation with three-phonon, four-phonon and isotope scattering, and wave-like tunnelling between branches, on forces from r²SCAN", "program": "The DFT code, phono3py 4.13 and FourPhonon 1.3, with our own scripts for the force constants", "known_error": "In our test of r²SCAN near 300 K on 44 crystals that are bonded in three dimensions, it lay typically 13% above single crystals' measured values and 50% above polycrystals', and one in ten was off by a factor of 2."}, "notes": ["The crystal is taken as perfectly ordered, and any mixing of its elements on one kind of site, as in a solid solution, would usually lower the conductivity, and greatly if their masses differ widely.", "The conductivity is a mean over directions, for the perfect lattice as it is at 0 K, whether or not that survives to this temperature.", "The force constants were fitted to the forces in 46 randomly displaced supercells, with Born charges found by perturbation theory with r²SCAN.", "The strongest bonds set the cubic forces' share, which says little of a loosely held atom.", "The carriers' medians are weighted by the heat that each mode carries, and that of the free path needn't be the product of the other two. These medians follow whichever modes still carry the heat, so more scattering can raise them.", "Branches are counted from the lowest at each wavevector.", "The phonons' mesh has 175 wavevectors, and a listed mode's share of the heat is that of all its equivalent wavevectors together. The modes nearest Γ also stand for the longer waves that the mesh misses, so their shares, and those of the lowest frequencies, depend on the mesh.", "Tunnelling between branches is in the conductivity, and is left out of the shares of the heat and of the medians.", "An element's sites are numbered in the order in which the structure lists them.", "Wavevectors q are in the reciprocal axes of the conventional cell.", "The remaining notes are on the crystal's structure and ground state.", "The gap in r²SCAN is typically 20 to 30% too narrow, by our tests."], "structure": {"cell": {"a": 8.101, "b": 10.204, "c": 9.522}, "sites": [["Sr", "4c", 0.1668, 0.25, 0.0823], ["Sr", "8d", 0.0408, 0.5482, 0.3106], ["Si", "4c", 0.2705, 0.25, 0.5473], ["P", "4c", 0.0496, 0.25, 0.4073], ["P", "4c", 0.2065, 0.25, 0.7695], ["P", "8d", 0.1247, 0.5461, 0.9676]], "relaxed_in": "r²SCAN", "starting_structure": "a calculated one from the Alexandria database"}, "values": {"conductivity_W_per_m_K": 1.8, "conductivity_by_axis_W_per_m_K": {"a": 1.9, "b": 2.2, "c": 1.4}, "isotopically_pure_conductivity_W_per_m_K": 1.8, "conductivity_in_100_nm_grains_W_per_m_K": 1.3, "conductivity_by_axis_within_one_100_nm_grain_W_per_m_K": {"a": 1.3, "b": 1.6, "c": 1.0}, "frequency_below_which_heat_is_carried_in_100_nm_grains_cm-1": {"50%": 48, "90%": 129}, "percent_of_heat_by_the_lowest_three_branches_in_100_nm_grains": 66, "lattice_thermal_diffusivity_mm2_per_s": 1.2, "isochoric_heat_capacity_MJ_per_m3_K": 1.53, "heat_carriers": {"median_free_path_nm": 38, "median_speed_km_per_s": 2.6, "median_lifetime_ps": 10, "percent_of_heat_capacity_that_carries_half_the_heat": 0.47}, "frequency_below_which_heat_is_carried_cm-1": {"50%": 42, "90%": 107}, "percent_of_heat_by_frequency_cm-1": {"0 to 40": 44, "40 to 60": 32, "60 to 80": 8, "80 to 100": 5, "100 to 120": 3, "120 to 140": 2, "140 to 160": 1, "160 to 180": 1, "over 180": 5}, "percent_of_heat_by_branch": {"1": 25, "2": 23, "3": 28, "4": 2, "5": 3, "6": 1, "7 to 96": 19}, "modes_that_carry_the_most_heat": [{"branch": 3, "at": "q = (0, 1/5, 0)", "equivalent_wavevectors": 2, "frequency_cm-1": 35, "speed_km_per_s": 5.3, "lifetime_ps": 27, "percent_of_heat": 5.1}, {"branch": 3, "at": "q = (1/7, 0, 0)", "equivalent_wavevectors": 2, "frequency_cm-1": 29, "speed_km_per_s": 4.8, "lifetime_ps": 36, "percent_of_heat": 4.9}, {"branch": 3, "at": "q = (1/7, 1/5, 0)", "equivalent_wavevectors": 4, "frequency_cm-1": 47, "speed_km_per_s": 4.9, "lifetime_ps": 13, "percent_of_heat": 3.5}, {"branch": 3, "at": "q = (1/7, 1/5, 1/5)", "equivalent_wavevectors": 8, "frequency_cm-1": 53, "speed_km_per_s": 4.0, "lifetime_ps": 10, "percent_of_heat": 3.4}, {"branch": 3, "at": "q = (0, 1/5, 1/5)", "equivalent_wavevectors": 4, "frequency_cm-1": 47, "speed_km_per_s": 4.4, "lifetime_ps": 12, "percent_of_heat": 2.7}, {"branch": 2, "at": "q = (1/7, 1/5, 0)", "equivalent_wavevectors": 4, "frequency_cm-1": 25, "speed_km_per_s": 2.8, "lifetime_ps": 27, "percent_of_heat": 2.4}, {"branch": 1, "at": "q = (1/7, 1/5, 1/5)", "equivalent_wavevectors": 8, "frequency_cm-1": 31, "speed_km_per_s": 2.6, "lifetime_ps": 16, "percent_of_heat": 2.2}, {"branch": 2, "at": "q = (0, 1/5, 0)", "equivalent_wavevectors": 2, "frequency_cm-1": 22, "speed_km_per_s": 3.2, "lifetime_ps": 30, "percent_of_heat": 2.1}], "heat_capacity_weighted_anharmonic_linewidth_percent_of_frequency": 1.9, "cubic_forces_at_classical_thermal_displacements_percent_of_harmonic": 20, "four_phonon_percent_of_heat_carrying_phonons_scattering": 5, "tunnelling_percent_of_conductivity": 10}, "ground_state": {"method": "r²SCAN", "program": "dft", "energy_above_hull_meV_per_atom": 60, "magnetic_order": "none"}, "notes_on_the_results": {"notes": ["The conductivity would be 5% higher without four-phonon scattering, and unchanged in the relaxation-time approximation.", "Our own correction for the longest sound waves, which phono3py's mesh samples poorly, gives 17% of the conductivity.", "The grains' walls are taken to scatter every phonon. The conductivity in grains includes 0.19 W/(m K) of tunnelling, which was calculated again with the walls' scattering added to the modes' widths. The values by axis within one grain include tunnelling.", "Tunnelling isn't calculated again for the mean values without four-phonon scattering and with one isotope of each element, but is held at 0.19 W/(m K).", "By the fitted force constants, the lowest optical mode at Γ is 63 cm⁻¹, moving the atoms mostly along a, with 85% of its kinetic energy on Sr (82% on Sr2) and 13% on P (12% on P2); and the lowest mode of the waves that double the cell, at q = (0, 0, 1/2), is 40 cm⁻¹, moving the atoms mostly along a, with 68% of its kinetic energy on Sr (49% on Sr2 and 19% on Sr1) and 27% on P (13% on P3). Under 40 cm⁻¹ the fit can be off by tens of cm⁻¹, and can hide a weak instability. A mode can be low because its atoms are heavy, so these shares needn't show which atom is held most loosely.", "A separate calculation of its harmonic spectrum, by frozen waves, found no imaginary mode at its own wavevectors."]}, "run_times": {"this_property": ["Drawing of randomly displaced supercells: 3 s on 4 vCPUs (AMD EPYC).", "r²SCAN single point, 50 runs: from 19 s (96 atoms, 4 k-points) to 3.2 min (160 atoms, 2×2×2 k-mesh) on 16 vCPUs, summing to 36 min.", "r²SCAN DFPT permittivity and Born charges with their ground state (32 atoms, 24 k-points, 72-point k-mesh for the density and further k-points of its own for the field's response): 4.5 min on 16 vCPUs (Intel Xeon).", "phono3py and FourPhonon, phonon Boltzmann transport with three-phonon scattering and randomly sampled four-phonon processes, after a fit of force constants to given forces (32 atoms, 175 three-phonon q-points): 5.0 min on 16 vCPUs (Intel Xeon).", "Together these used 12 vCPU-hours."]}}